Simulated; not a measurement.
{"formula": "UPu2F8", "space_group": "C2/m", "property": "orbital make-up of the electronic states", "method": {"name": "r²SCAN+U (U = 1 eV on uranium and 1 eV on Pu), with Löwdin's projections of the states", "program": "dft", "known_error": "We haven't tested it with a U on an f shell, and without a U another choice of orbitals often changes a share by 10 to 60% of itself, and typically moves a centre by 0.1 eV, or by 0.3 for an early metal's d and 0.7 for a metal's p."}, "notes": ["The DFT code projects the states on free atoms' orbitals, made orthogonal by Löwdin's method, and our own script averages over energy, so counts and shares are approximate.", "A shell's centre is the mean energy of the middle 80% of its filled states, over all its element's atoms, and its marks are the means around their 10% and 90% points. Its count includes its share of the bonds, so a formally empty shell has one too.", "What a shell has below the lowest energy that is counted, as in the 2s bands of N, O and F, is left out, so its count can be short.", "Energies are from the Fermi level, and states are counted down to −12 eV. A shell may have gaps between its marks, so its centre is a mean and needn't be a level. Weight in a distant band can pull a mark far out, and the centre too.", "The U lowers the filled states of the shell that it acts on and raises the empty ones, so these figures depend on its size.", "In reality the 5f states of U and Pu are much changed by spin–orbit coupling and by correlation, which are left out, so their figures are only a rough guide.", "Densities of states are of both spins, and are converged to about 5%, except beside narrow peaks and in dips. Those at the Fermi level are averaged over about 0.1 eV, so beside a steep edge they take in its tail.", "The rest of the states lies in shells that aren't named, such as most elements' outer s, or in no orbital, as between the atoms. Most metals' empty p shells aren't projected on, so their neighbours' counts and shares take in part of that weight.", "The d shells of U and Pu are wide enough to take in part of the neighbours' states, so their weight in the filled states and at the Fermi level can be too high.", "The remaining notes are on the crystal's structure and ground state.", "The ground state's moments on uranium and plutonium are the spins alone, without the orbital moments that spin–orbit coupling brings. The real moments on uranium and plutonium, and their order, may be quite different, and in many such metals they vanish.", "r²SCAN+U can choose the wrong magnetic order, or give one to a crystal that really has none."], "caution": "The crystal's structure or ground state is in some doubt; see the notes after the results.", "values": {"filled_shells": {"U 6d": {"electrons_per_atom": 0.9, "centre_eV": -8.52, "lower_mark_eV": -9.2, "upper_mark_eV": -7.4}, "U 5f": {"electrons_per_atom": 3.2, "centre_eV": -1.21, "lower_mark_eV": -4.2, "upper_mark_eV": -1.1}, "Pu 6d": {"electrons_per_atom": 0.8, "centre_eV": -8.4, "lower_mark_eV": -9.1, "upper_mark_eV": -7.1}, "Pu 5f": {"electrons_per_atom": 5.6, "centre_eV": -1.45, "lower_mark_eV": -2.6, "upper_mark_eV": -0.6}, "F 2p": {"electrons_per_atom": 5.5, "centre_eV": -7.83, "lower_mark_eV": -8.9, "upper_mark_eV": -7.0}}, "states_at_the_fermi_level_per_eV_per_atom": 0.88, "mean_states_per_eV_per_atom_in_ranges_from_the_fermi_level": {"−1.5 to 0 eV": 0.49, "−0.3 to 0 eV": 0.32, "0 to 0.3 eV": 0.28, "0 to 1.5 eV": 0.27}, "shares_at_the_fermi_level_percent": {"Pu 5f": 95, "F 2p": 2, "Pu 6d": 1, "U 5f": 1, "U 6d": 1, "the rest": 1}, "states_at_the_fermi_level_per_eV_per_atom_of_its_element": {"U 6d": 0.056, "U 5f": 0.069, "Pu 6d": 0.039, "Pu 5f": 4.56, "F 2p": 0.026}}, "structure": {"cell": {"a": 13.591, "b": 4.146, "c": 7.258, "beta": 100.45}, "sites": [["U", "2a", 0, 0, 0], ["Pu", "4i", 0.2399, 0, 0.74], ["F", "4i", 0.0677, 0, 0.7319], ["F", "4i", 0.1938, 0, 0.0674], ["F", "4i", 0.2925, 0, 0.4326], ["F", "4i", 0.4219, 0, 0.8615]], "relaxed_in": "r²SCAN+U (U = 1 eV on uranium and 1 eV on Pu)", "starting_structure": "a calculated one from the Alexandria database"}, "ground_state": {"method": "r²SCAN+U", "program": "dft", "energy_above_hull_meV_per_atom": 141, "magnetic_order": "ferromagnetic", "kind_of_order_is_decided_in_this_method": false}, "notes_on_the_results": {"notes": ["Within 1.5 eV of the Fermi level the density of states, per eV and atom and averaged over about 0.1 eV, is highest (2.13) at −1.15 eV. It stays above half of that from −1.28 to −0.98 eV. Unaveraged, it is under 0.002, as in a gap or a very light band, from about −0.93 to −0.13 eV.", "The remaining notes are on the crystal's structure and ground state.", "The lowest calculated mixture of competing phases rests on the fitted energy of U, with which that metal's compounds can be off by 1 eV for each of its atoms. Alloys and other metal-rich compounds of U are left out in r²SCAN+U, and one of them might lower the mixture.", "The magnetic order is undecided, since the lowest states are too close to rank with confidence.", "The electrons with a U may settle in several states, and this is the lowest that a search found in this cell.", "The ground state's Fermi level lies about 0.1 eV above a gap of about 0.8 eV, with 1 electron between them for every 11 atoms.", "The crystal comes out as a metal with its U, which suits insulators: a U favours moments, and an order of charges or orbitals that would open a gap can be missed."]}, "run_times": {"this_property": ["r²SCAN+U single point with density of states (11 atoms, 405 k-points, 2,601-point k-mesh for the density of states, spin-polarised): 3.2 min on 16 vCPUs (Intel Xeon)."]}}